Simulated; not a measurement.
{"formula": "MgNb2O6", "space_group": "P4_2/mnm", "property": "Seebeck coefficient against doping and temperature", "of": {"carriers": "holes"}, "method": {"name": "Boltzmann equation at a constant relaxation time, on r²SCAN's bands with spin–orbit coupling", "program": "The DFT code and BoltzTraP2 26.3.1", "known_error": "In our only tests with gaps over 1 eV in r²SCAN, on three oxides and TiCoSb, whose gaps reach 2.2 eV, it fell short of all 14 measured coefficients, typically by a third. Our checks add no k-points between the lines that a note describes, so a value can occasionally be off by several times what they show, above all where many bands cross near an edge, as in a supercell."}, "notes": ["Each mass is that of one parabolic band with as many holes and the same conductivity or Seebeck coefficient.", "The values without an axis are for grains of all orientations side by side.", "While one sign of carrier conducts, the coefficient depends on how the relaxation time changes with energy, and not on its length. The second set of values has scattering in proportion to the density of states, which in doped crystals missed measurements by more, nearly always falling short, and sometimes had the wrong sign.", "The highest power factor is sought among the dopings of 10¹⁷ to 10²¹ per cm³ that give the coefficient the carriers' own sign, and leave the Fermi level within 0.5 eV of the gap.", "Doping only moves the Fermi level in the static crystal's bands, which is crude at 10²¹ per cm³. Phonon drag and polarons are left out, and whether the crystal can be so doped or so heated isn't calculated.", "The remaining notes are on the crystal's structure and ground state.", "The gap in r²SCAN is typically 20 to 30% too narrow, by our tests."], "values": {"net_doping_per_cm3": [1e+18, 1e+19, 1e+20, 1e+21], "seebeck_coefficient_microvolt_per_K": {"300 K": [580, 383, 193, 56], "600 K": [668, 470, 275, 106], "900 K": [721, 522, 326, 145]}, "seebeck_coefficient_with_scattering_by_density_of_states_microvolt_per_K": {"300 K": [537, 340, 155, 31], "600 K": [621, 424, 230, 66], "900 K": [669, 470, 274, 95]}, "seebeck_coefficient_by_axis_microvolt_per_K": {"a": {"300 K": [579, 382, 193, 56], "600 K": [668, 470, 275, 106], "900 K": [720, 522, 326, 145]}, "c": {"300 K": [null, null, null, null], "600 K": [671, 473, 278, null], "900 K": [722, 523, 327, 144]}}, "conductivity_over_relaxation_time_1e18_per_ohm_m_s": {"300 K": [0.014, 0.14, 1.4, 14], "600 K": [0.014, 0.14, 1.4, 13], "900 K": [0.013, 0.13, 1.3, 12]}, "conductivity_over_relaxation_time_by_axis_1e18_per_ohm_m_s": {"a": {"300 K": [0.016, 0.16, 1.6, 15], "600 K": [0.015, 0.15, 1.5, 14], "900 K": [0.015, 0.15, 1.5, 14]}, "c": {"300 K": [null, null, null, null], "600 K": [0.011, 0.11, 1.1, null], "900 K": [0.011, 0.11, 1.1, 10]}}, "fermi_level_below_the_valence_band_top_eV": {"300 K": [-0.11, -0.05, 0.02, 0.18], "600 K": [-0.27, -0.15, -0.03, 0.17], "900 K": [-0.46, -0.28, -0.1, 0.14]}, "conductivity_mass_in_electron_masses": {"300 K": [2.0, 2.0, 2.0, 2.1], "600 K": [2.0, 2.0, 2.0, 2.1], "900 K": [2.1, 2.1, 2.1, 2.3]}, "seebeck_mass_in_electron_masses": {"300 K": [2.0, 2.0, 2.0, 1.9], "600 K": [1.9, 1.9, 1.9, 1.9], "900 K": [1.9, 1.9, 1.9, 1.9]}, "highest_power_factor_over_relaxation_time_1e10_W_per_m_K2_s": {"300 K": 5.9, "600 K": 16, "900 K": 26}, "doping_at_that_power_factor_per_cm3": {"300 K": 2e+20, "600 K": 6e+20, "900 K": 1e+21}, "seebeck_coefficient_at_that_power_factor_microvolt_per_K": {"300 K": 130, "600 K": 142, "900 K": 148}, "gap_of_these_bands_eV": 2.62}, "structure": {"cell": {"a": 4.728, "c": 9.184}, "sites": [["Mg", "2a", 0, 0, 0], ["Nb", "4e", 0, 0, 0.3322], ["O", "4f", 0.3107, 0.3107, 0], ["O", "8j", 0.298, 0.298, 0.3247]], "relaxed_in": "r²SCAN", "starting_structure": "a guess, made by putting other elements into another crystal's structure, and relaxing or resizing it with learned potentials"}, "ground_state": {"method": "r²SCAN", "program": "dft", "energy_above_hull_meV_per_atom": 36, "magnetic_order": "none"}, "notes_on_the_results": {"notes": ["The bands have a gap of 2.62 eV, against a gap of 2.62 eV without spin–orbit coupling.", "Within 0.3 eV of their top, the valence bands have maxima at Γ (one valley).", "The sums count the calculated bands' states within 1.2 eV of the band edges, with BoltzTraP2's limit on the Fermi function's argument (fd._FD_XMAX) set to 60. For the second set, our script finds the mean squared velocity at each energy in bins of 0.005 meV, on up to eight randomly shifted k-meshes.", "BoltzTraP2 interpolated the bands from 277 k-points that symmetry leaves distinct, and misses further points near the edges by about 1 meV. The crystal's lattice planes lie up to 9.2 Å apart, so each k-point near a band edge was put on a line of 12 across the zone, at right angles to those planes. As a check, the sums were repeated with lines of half as many, and with a Fourier series that is smoother from one line to the next, each time with other random shifts. That changes the given tables of Seebeck coefficients and conductivities by 5% or less, with a coefficient's size taken as at least 86 μV/K and at most 500. Any that it changes by over 5%, or doesn't give, is null, as is an axis's coefficient wherever its conductivity is. So is any mass or power factor that rests on one, or itself changes by over 10%, or whose best doping isn't settled.", "The remaining notes are on the crystal's structure and ground state.", "The crystal lies 36 meV per atom above another structure of this formula, a measured one (COD 9012222) in space group Pbcn."]}, "run_times": {"this_property": ["r²SCAN+SOC single point with band energies, 3 runs (18 atoms, 75 k-points): from 9 s (bands at 8 k-points) to 23 s (bands at 88 k-points) on 16 vCPUs (AMD EPYC), summing to 46 s.", "r²SCAN+SOC single point with band energies (18 atoms, 75 k-points, bands at 185 k-points): 83 s on 16 vCPUs (Intel Xeon).", "BoltzTraP2, band interpolation and Boltzmann transport, 3 runs (18 atoms, 16 bands): from 23 s (277 irreducible k-points) to 27 s (160 irreducible k-points) on 4 vCPUs (AMD EPYC), summing to 76 s.", "BoltzTraP2, band interpolation and search for valleys (18 atoms, 16 bands, 98 irreducible k-points): 2 s on 4 vCPUs (AMD EPYC).", "Together these used 40 vCPU-minutes."]}}